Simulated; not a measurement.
{"formula": "InCr2VO6", "space_group": "R3", "property": "magnetic ordering temperature, exchange couplings and magnons", "method": {"name": "r²SCAN+U (U = 1 eV on Cr and 1 eV on V) fit to collinear orders' energies, with a classical Monte Carlo", "program": "The DFT code and UppASD 6.0.2", "known_error": "On oxides and fluorides with a U it was mostly too low, and came within a quarter of the measured ordering temperature for 7 of 9 in our first test but only 1 of 11 in a second, where it gave 0.1 to 2 times the measured one, and it was far too high for a ferromagnetic iodide."}, "notes": ["These values belong to the calculated collinear order, which may well not be the real one, and another order would have others.", "The couplings are from the energies of collinear orders, with the relaxed crystal held. 23 runs were made, in cells of up to 20 atoms. The k-meshes have 49 to 98 points.", "The Curie–Weiss temperature is much rougher than an ordering temperature, and can have the wrong sign where couplings compete.", "A coupling's neighbours are the number of such pairs that an atom of its first site has, on average.", "With a U the couplings and magnons may still be too strong. Classical spins order too low, which can hide that in the temperature.", "An element's sites are numbered as they come in the structure.", "The remaining notes are on the crystal's structure and ground state.", "In our tests on oxides, the gap in r²SCAN with a U missed measured ones by 0.5 eV on average, and was about as often too wide as too narrow.", "r²SCAN+U can choose the wrong magnetic order, or give one to a crystal that really has none."], "caution": "Some of these results are doubtful; see the notes after them.", "values": {"neel_temperature_K": 47, "mean_field_temperature_K": 90, "curie_weiss_temperature_K": 36, "model_keeps_the_order": null, "magnon_bandwidth_meV": null, "mean_spins_with_what_they_induce_μB": {"Cr1": 3.0, "Cr2": 3.0, "V": 2.0}, "chief_couplings": [{"pair": "Cr2–V", "distance_Å": 2.81, "neighbours": 1, "spins": "opposed", "J_meV": 1.15}, {"pair": "Cr2–V", "distance_Å": 3.46, "neighbours": 3, "spins": "parallel", "J_meV": 6.4}, {"pair": "Cr1–V", "distance_Å": 3.0, "neighbours": 3, "spins": "opposed", "J_meV": -6.09}, {"pair": "Cr1–V", "distance_Å": 5.84, "neighbours": 3, "spins": "parallel", "J_meV": -0.38}, {"pair": "Cr1–Cr2", "distance_Å": 3.7, "neighbours": 3, "spins": "opposed", "J_meV": 3.09}, {"pair": "Cr1–Cr2", "distance_Å": 3.8, "neighbours": 3, "spins": "parallel", "J_meV": 0.71}, {"pair": "V–V", "distance_Å": 5.47, "neighbours": 6, "spins": "opposed", "J_meV": -0.49}]}, "structure": {"cell": {"a": 5.143, "c": 13.78}, "sites": [["In", "3a", 0, 0, 0], ["Cr", "3a", 0, 0, 0.2084], ["Cr", "3a", 0, 0, 0.7143], ["V", "3a", 0, 0, 0.5104], ["O", "9b", 0.0306, 0.3488, 0.7843], ["O", "9b", 0.0584, 0.6983, 0.2796]], "relaxed_in": "r²SCAN+U (U = 1 eV on Cr and 1 eV on V)", "starting_structure": "a calculated one from the Alexandria database"}, "ground_state": {"method": "r²SCAN+U", "program": "dft", "energy_above_hull_meV_per_atom": 40, "magnetic_order": "antiferromagnetic"}, "notes_on_the_results": {"notes": ["They are fitted to E = −Σ J e·e over pairs of unit vectors, so a positive J favours parallel spins. There are 16 couplings, out to 6.2 Å, which take in those of longer bonds. Of the couplings, 9 are too small to tell from none, and taken as none. The fit has no separate term for one bond within that reach, at 5.86 Å, so its coupling is either missing or taken in by others. The fit misses the energies by 0.20 meV per spin, where those energies span 28 meV per spin. With only 7 of the couplings it misses by 0.45, so the others may be standing in for something else, and the results are rough.", "All of one atom's couplings add up to: Cr1 +10.0, Cr2 +10.9, V +38.1 meV. In such a sum each counts as positive where it favours this order. In the model, parallel spins lie 6.2 meV per spin above this order, with the structure held.", "Cooled in UppASD, the model ends in a spiral or canted state, 0.10 meV per spin below this order. That gain is 1.0% of the cooled state's energy. In that state the Cr1–V pairs at 3.00 Å that are opposed in this order have a mean cosine of −0.90, and the Cr1–Cr2 pairs at 3.70 Å that are opposed in this order have a mean cosine of −0.69. The gain is under twice what the fit misses its own energies by, so it doesn't show which state is really lower.", "In a classical Monte Carlo (UppASD) the cooled state orders at 47 K, against 90 K in mean field. That state isn't the collinear order that was calculated, but is nearly level with it and has no net moment either, so its temperatures are taken for the crystal's.", "With the same couplings, quantum spins that all had one S would have mean-field and Curie–Weiss temperatures (S + 1)/S times as large as these classical ones. But the model's moments differ in size, and if the real spins do too, no such factor holds."]}, "run_times": {"this_property": ["r²SCAN+U single point, 12 runs (spin-polarised): from 11 s (10 atoms, 98 k-points) to 22 s (20 atoms, 49 k-points) on 4 vCPUs (AMD EPYC), summing to 3.0 min.", "r²SCAN+U single point, 11 runs (20 atoms, spin-polarised): from 11 s to 31 s (both of those: 60 k-points) on 16 vCPUs (AMD EPYC), summing to 3.3 min.", "UppASD, classical Heisenberg Monte Carlo temperature scan with the model's ground state (6 spins and 38 couplings per cell, supercells of some thousands of spins): 36 s on 16 vCPUs (AMD EPYC).", "Together these used 75 vCPU-minutes."]}}